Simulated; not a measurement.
{"formula": "SrSeO3", "space_group": "Pnma", "property": "surface energy and band edges", "of": {"face": "(1 0 0)", "termination": "O, with Se at 0.30 Å beneath it as cut"}, "method": {"name": "r²SCAN on a slab, with HSE06 for the band edges that are marked so", "program": "dft", "known_error": "In our tests on ten faces, ionisation energies were on average 0.4 eV off in HSE06 and 0.8 in r²SCAN, and up to 1.1 and 1.7 too low (MgO), and seven faces' affinities 0.3 and 0.4 eV off on average, and up to 0.9 and 1.2; the surface energy is untested."}, "notes": ["The band edges are the crystal's own, and leave out the face's states in the gap.", "The cut breaks 8.2 Sr–O (2.65 Å) bonds per nm², for the two new faces together.", "The slab is bare and stoichiometric. A learned potential (PET-OMat) chose its cut and starting positions, from which r²SCAN relaxed it, with its middle held. A reconstruction may have been missed.", "The remaining notes are on the crystal's structure and ground state.", "The gap in r²SCAN is typically 20 to 30% too narrow, by our tests."], "structure": {"cell": {"a": 12.519, "b": 5.475, "c": 4.467}, "sites": [["Sr", "4c", 0.1498, 0.25, 0.0279], ["Se", "4c", 0.421, 0.25, 0.9983], ["O", "4c", 0.4452, 0.25, 0.6241], ["O", "8d", 0.1647, 0.5103, 0.5331]], "relaxed_in": "r²SCAN", "starting_structure": "a calculated one from the Materials Project", "slab": {"atoms": 40, "thickness_A": 25.0, "surface_cell": {"a": 4.47, "b": 5.48, "gamma": 90.0}}}, "values": {"surface_energy_J_per_m2": 0.34, "ionisation_energy_eV": 5.89, "electron_affinity_eV": 1.48, "ionisation_energy_hse06_eV": 6.44, "electron_affinity_hse06_eV": 1.13, "gap_at_face_eV": 4.29, "filled_surface_states_above_valence_top_eV": 0.12, "tensile_surface_stress_averaged_over_directions_N_per_m": 0.9, "outer_atoms_move_out_from_slab_middle_A": {"O": -0.19}}, "ground_state": {"method": "r²SCAN", "program": "dft", "energy_above_hull_meV_per_atom": 0, "magnetic_order": "none"}, "run_times": {"this_property": ["The learned potential PET-OMat, first guess at the structure, which DFT may not use (20 atoms): 8 s on 4 vCPUs (Intel Xeon).", "The learned potential PET-OMat, screening and relaxations of candidate slabs, 3 runs (at most 128 atoms): from 2.5 min (1 face) to 12 min (13 faces) on 16 vCPUs (AMD EPYC), summing to 18 min.", "r²SCAN relaxation in a fixed cell, 6 runs (cell with vacuum): from 10 s (20 atoms, 12 k-points, 5 steps) to 95 s (120 atoms, 6 k-points, 5 steps) on 16 vCPUs (AMD EPYC), summing to 4.0 min.", "r²SCAN single point, 6 runs: from 11 s (20 atoms, 9 k-points, cell with vacuum) to 21 s (40 atoms, 3 k-points, cell with vacuum) on 4 vCPUs (AMD EPYC), summing to 85 s.", "r²SCAN single point, 6 runs (cell with vacuum): from 14 s (40 atoms, 20 k-points) to 86 s (120 atoms, 6 k-points) on 16 vCPUs, summing to 3.0 min.", "r²SCAN single point with band energies, 3 runs (cell with vacuum): from 34 s (40 atoms, 20 k-points, bands at 33 k-points) to 2.4 min (120 atoms, 6 k-points, bands at 14 k-points) on 16 vCPUs (AMD EPYC), summing to 3.8 min.", "r²SCAN single point with band energies, 2 runs (20 atoms, bands at 1 k-point): 9 s (18 k-points) and 11 s (30 k-points) on 4 vCPUs (AMD EPYC).", "HSE06 single point with band energies (20 atoms, 18 k-points, bands at 3 k-points): 16 s on 16 vCPUs (AMD EPYC).", "HSE06 single point, 3 runs (cell with vacuum): from 28 s (40 atoms, 3 k-points) to 1.8 min (80 atoms, 2 k-points) on 16 vCPUs, summing to 2.8 min.", "Together these used 8.5 vCPU-hours.", "These runs were for 3 cuts of its faces together."]}}